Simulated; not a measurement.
{"formula": "La4CoSnSb", "space_group": "Cmcm", "property": "Mössbauer parameters", "of": {"nucleus": "121Sb"}, "method": {"name": "r²SCAN", "program": "dft", "known_error": "In our tests its isomer shifts missed 16 measured ones by 0.5 mm/s on average, and its quadrupole couplings missed 83 measured ones of various elements, three of them Sb's, by 10% in the median."}, "notes": ["The parameters are for atoms at rest. Velocities are for the γ ray of 37.13 keV. The coupling is eQVzz, for the ground level's tabulated quadrupole moment Q of −543 mb (Stone, IAEA, INDC(NDS)-0833, 2021).", "The isomer shift is against InSb, from the density at the nucleus by a straight line that is fitted to the measured shifts of 16 sites. In our tests that line put InSb itself at +0.47 mm/s, and not at zero. How well it ranks similar crystals hasn't been tested.", "Spin–orbit coupling is left out, which can move the gradients at and beside Sn and Sb. In our tests it moved some heavy elements' by next to nothing, and Bi's in Bi₂Se₃ by over half.", "The remaining notes are on the crystal's structure and ground state.", "r²SCAN puts the magnetic metals Cr, Fe and Co too low in energy beside many of their compounds, so one that has been made can seem unstable, most of all where that element is among its competing phases."], "values": {"sites": {"Sb": {"isomer_shift_mm_per_s": 1.3, "quadrupole_coupling_mm_per_s": 1.51, "Vzz_1e21_V_per_m2": -3.43, "asymmetry": 0.25, "Vzz_axis": "along b (towards a neighbouring La)"}}}, "structure": {"cell": {"a": 7.057, "b": 17.707, "c": 7.064}, "sites": [["La", "4c", 0, 0.0756, 0.25], ["La", "4c", 0, 0.4218, 0.25], ["La", "8d", 0.25, 0.25, 0], ["Co", "4c", 0, 0.251, 0.25], ["Sn", "4c", 0, 0.8908, 0.25], ["Sb", "4c", 0, 0.6089, 0.25]], "relaxed_in": "r²SCAN", "starting_structure": "a calculated one from the Alexandria database"}, "ground_state": {"method": "r²SCAN", "program": "dft", "energy_above_hull_meV_per_atom": 28, "magnetic_order": "none"}, "notes_on_the_results": {"notes": ["By Löwdin's projections, Sb's valence shell holds 1.58 s and 3.96 p electrons, of which the p orbital along the axis of Vzz holds 1.32 electrons, and the two across it 1.32 each on average. These counts move charge from anions to cations, so they compare only between sites with like neighbours, and to about 0.03 electron. In our tests an imbalance of under 0.2 electron followed the gradient poorly. In a few test crystals an s electron was worth about −19 mm/s of shift, and a p electron +1."]}, "run_times": {"this_property": ["r²SCAN single point with electric field gradients, 2 runs (14 atoms): 18 s (200 k-points) and 34 s (480 k-points) on 16 vCPUs (AMD EPYC).", "r²SCAN single point (14 atoms, 200 k-points): 25 s on 16 vCPUs (AMD EPYC).", "Together these used 21 vCPU-minutes."]}}